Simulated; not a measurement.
{"formula": "AgIrTe2", "space_group": "R-3m", "property": "band gap under pressure", "method": {"name": "r²SCAN+rVV10, from cells of slightly less and more volume with the shape and atoms relaxed, at 0 K", "program": "dft", "known_error": "In our tests of r²SCAN on nine mostly stiff crystals without moments, the gap's dE/d ln V was on average 1.0 eV from the measured one and its dE/dP 7 meV per GPa, though a soft crystal's error per GPa can be many times that."}, "notes": ["The remaining notes are on the crystal's structure and ground state.", "r²SCAN+rVV10 puts Cu's and Ag's filled d levels too high, so such a compound's gap is typically 0.6 to 1.1 eV too narrow, and can close.", "With spin–orbit coupling a gap in r²SCAN+rVV10 is usually too narrow, so it needn't be nearer the real one than the gap without."], "caution": "Some of these results are doubtful; see the notes after them.", "values": {"gap_slope_with_pressure_meV_per_GPa": -28.0, "gap_slope_with_log_volume_eV": 2.11, "least_direct_gap_slope_with_log_volume_eV": 0.65, "hydrostatic_bulk_modulus_GPa": 75.5}, "structure": {"cell": {"a": 3.979, "c": 23.842}, "sites": [["Ag", "3a", 0, 0, 0], ["Ir", "3b", 0, 0, 0.5], ["Te", "6c", 0, 0, 0.1111]], "relaxed_in": "r²SCAN+rVV10", "starting_structure": "a calculated one from the Alexandria database"}, "ground_state": {"method": "r²SCAN+rVV10", "program": "dft", "energy_above_hull_meV_per_atom": 154, "band_gap_eV": 0.34, "band_gap_with_spin_orbit_eV": 0.0, "magnetic_order": "none"}, "notes_on_the_results": {"notes": ["With 1% less and more volume (steps of 0.01 in ln V), and the shape and atoms relaxed, the pressure changes by +0.77 and −0.74 GPa, which is a bulk modulus of 75.5 GPa. Each 1% of volume changes a by 0.41% and c by 0.18%.", "The r²SCAN+rVV10 gap changes by −21 meV when squeezed and by +21 meV when stretched, so dE/d ln V is 2.11 eV and dE/dP is −28.0 meV per GPa.", "The least direct gap changes by −7 meV when squeezed and by +6 meV when stretched, so its dE/d ln V is 0.65 eV and its dE/dP is −8.6 meV per GPa.", "A slope of under 1 eV in the volume is within the method's error, so even its sign is unsure.", "Spin–orbit coupling closes the gap in r²SCAN+rVV10, so these values, which leave it out, may be far off."]}, "run_times": {"this_property": ["r²SCAN+rVV10 relaxation in a fixed cell, 5 runs (4 atoms, 432 k-points): from 13 s (1 step) to 29 s (4 steps) on 4 vCPUs (Intel Xeon), summing to 97 s.", "r²SCAN+rVV10 single point with band energies, 3 runs (4 atoms, 256 k-points): from 13 s (bands at 32 k-points) to 14 s (bands at 50 k-points) on 4 vCPUs (Intel Xeon), summing to 41 s.", "Together these used 9.2 vCPU-minutes."]}}